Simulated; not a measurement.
{"formula": "LaSn2", "space_group": "Cmmm", "property": "electric field gradients and quadrupole couplings", "method": {"name": "r²SCAN", "program": "dft", "known_error": "In our tests on 74 crystals, 83 quadrupole couplings of various elements lay typically 10% from the measured ones, and within 25% four times in five, though small ones can be far off."}, "notes": ["The gradients are for atoms at rest. Vzz is the tensor's principal value of largest size. A coupling is the size of eQVzz/h, for the isotope's tabulated quadrupole moment Q (Stone, IAEA, INDC(NDS)-0833, 2021). A site's number counts its element's sites in the structure's order.", "Spin–orbit coupling is left out, which can move the gradients at and beside Sn. In our tests it moved some heavy elements' by next to nothing, and Bi's in Bi₂Se₃ by over half."], "caution": "Some of these results are doubtful; see the notes after them.", "values": {"sites": {"La": {"Vzz_1e21_V_per_m2": 4.21, "asymmetry": 0.98, "isotope": "139La", "quadrupole_coupling_size_MHz": 21.0, "highest_NQR_line_MHz": 4.03}, "Sn1": {"Vzz_1e21_V_per_m2": 24.4, "asymmetry": 0.83}, "Sn2": {"Vzz_1e21_V_per_m2": 22.5, "asymmetry": 0.88}, "Sn3": {"Vzz_1e21_V_per_m2": -18.0, "asymmetry": 0.94}}}, "structure": {"cell": {"a": 4.518, "b": 16.926, "c": 4.662}, "sites": [["La", "4i", 0, 0.3576, 0], ["Sn", "2a", 0, 0, 0], ["Sn", "2c", 0.5, 0, 0.5], ["Sn", "4j", 0, 0.1921, 0.5]], "relaxed_in": "r²SCAN", "starting_structure": "a calculated one from the Materials Project"}, "ground_state": {"method": "r²SCAN", "program": "dft", "energy_above_hull_meV_per_atom": 15, "magnetic_order": "none"}, "notes_on_the_results": {"notes": ["At Sn1, Sn2 and Sn3, a coarser mesh of k-points may change the gradient by up to a quarter, or by 0.04 × 10²¹ V/m² where it is small.", "Where the asymmetry is near 1, Vzz's sign and axis say little."]}, "run_times": {"this_property": ["r²SCAN single point with electric field gradients (6 atoms, 2,160 k-points): 17 s on 16 vCPUs (AMD EPYC).", "r²SCAN single point with electric field gradients (6 atoms, 1,050 k-points): 19 s on 4 vCPUs (AMD EPYC).", "Together these used 5.8 vCPU-minutes."]}}